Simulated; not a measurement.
{"material": "amorphous SiO₂/largely crystalline HfO₂ with an oxide layer of 50% Cs and 50% Hg", "family": "dipole layers between amorphous silica and largely crystalline hafnia", "design": {"dopant": "Hg", "codopant": "Cs", "share": 50}, "added_cations_1e14_per_cm2": {"Cs": 3.63, "Hg": 3.63}, "method": "Learned potentials made this structure. NEP89 quenched the two films, and PET-MAD relaxed them, and then, with every mass set to 25 u, melted the middle of the stack at 5000 K, held it at 3200 K for 4.5 ps, cooled it to 1400 K in 9 ps and then to 100 K, and relaxed it. r²SCAN at 500 eV (PAW, Γ point, dipole correction) then relaxed it for up to 12 steps, towards 0.12 eV/Å. Atoms tagged 0 stayed where the potentials put them, and those tagged 2 moved as one body. The undoped stacks' and crystalline oxides' values were calculated beforehand in the DFT code, with the same PAW files. A threshold shift is the vacuum step of a blank, which is the same stack with a layer of HfO₂, less this stack's.", "check_against_measurements": "This method missed its check: for six elements, differences between mean shifts were 0.32 V off, where 0.25 was allowed and predicting no change gives 0.44. That supports a large change's direction, and not its size. The other quantities are unchecked. No measured shift was compared for Cs. No measured shift was compared for Hg.", "limits": "There is no silicon channel, gate metal or fixed charge, and the layer was put at the interface by hand. The potentials have no explicit long-range electrostatics. PET-MAD's energies favour large dipoles more than r²SCAN's do, so it probably exaggerates differences between layers. The slab's free faces can set its gap. The melt's height is fixed by an assumed volume for each oxide, which the added thickness mostly repeats.", "note": "This is one small glass. Its step scatters from glass to glass by 0.6 to 1.2 V, depending on the layer, so only the mean of many is a prediction. A state's shares are as the DFT code divides it among the atoms, and another division would give other shares.", "zero_of_the_shifts": "The blank only adds HfO₂ to HfO₂, which should shift nothing, yet its vacuum step lies 0.26 ± 0.05 V from that of the stack with no layer, for an unknown cause. So the zero of these shifts is unsure by about that much, and those from the blank were mostly more negative than the measured ones.", "threshold_shift_of_all_cells_V": {"mean": -1.656, "standard_error": 0.107, "cells": 99, "mean_from_the_stack_with_no_layer": -1.392}, "r2SCAN": {"vacuum_step_hafnia_less_silica_eV": 0.735, "slab_gap_eV": 0.913, "highest_filled_state_shares": {"O": 0.95, "Si": 0.0, "Hf": 0.05, "Hg": 0.0, "Cs": 0.0}, "lowest_empty_state_shares": {"O": 0.51, "Si": 0.05, "Hf": 0.01, "Hg": 0.43, "Cs": 0.01}, "threshold_shift_V": -3.121, "largest_force_left_eV_per_angstrom": 0.42, "dopants": {"Cs": {"effective_coordination_number": 5.19, "oxygen_bond_angstrom": 3.111, "share_of_its_oxygens_on_Si": 0.6, "share_of_its_oxygens_on_Hf": 0.55}, "Hg": {"effective_coordination_number": 2.24, "oxygen_bond_angstrom": 2.045, "share_of_its_oxygens_on_Si": 0.78, "share_of_its_oxygens_on_Hf": 0.33}}, "Si_O_Si_bridges": 43, "oxygens_on_one_Si": 10, "O_O_bonds": 0}, "structure_from_the_learned_potentials": {"cell_angstrom": [10.5, 10.5, 30.0], "elements": "O Si Si Si O O O Si O O O Si Si O Si O Si Si Si O Si O O Si O O O Si Si O O O O O Si O O Si O O Si O O O O Si O O Si O O O O Si O Si O O O Si Si O O Si O O O O O O O O Hf O O Hf O O O O Hf O O Hf Hf O Hf O O O Hf O Hf O O O O O Hf O Hf O O O Hf O O Hf O O Hf Hf O O Hf O O O O Hf Hf O O O O Hf O Hf O O Hf O O O Hf O O O Hf O Hf O O Hf O O Hg Cs Cs Cs Hg Cs Hg O Hg O O O", "tags": "11100011111001000110111001011001110001011000001100101011000001110010000121212211121221122211111221212111221211112122221122111122221211222222112111111111111111", "positions_angstrom": [[5.428, 1.234, 12.912], [3.289, 4.129, 11.2], [6.718, 6.923, 9.267], [1.159, 3.825, 6.112], [6.919, 7.622, 6.128], [6.469, 1.469, 6.349], [10.087, 4.067, 10.01], [0.352, 2.921, 10.904], [0.159, 10.255, 13.388], [7.692, 0.495, 11.514], [3.749, 8.417, 10.82], [8.874, 3.632, 6.437], [10.361, 4.846, 8.613], [4.448, 9.35, 14.897], [3.841, 4.795, 5.916], [1.033, 4.197, 7.699], [7.846, 0.888, 7.026], [6.965, 0.566, 10.006], [4.294, 9.813, 10.203], [4.77, 3.497, 5.517], [6.709, 1.781, 12.015], [10.459, 1.417, 10.345], [2.321, 8.694, 13.237], [8.081, 8.376, 7.011], [1.217, 0.791, 8.349], [0.029, 3.124, 12.454], [1.856, 8.238, 7.529], [3.654, 8.244, 14.128], [0.606, 0.012, 9.67], [8.982, 2.022, 6.731], [10.392, 9.069, 8.981], [1.886, 3.508, 10.697], [5.801, 6.956, 10.66], [3.764, 3.093, 12.366], [2.26, 1.358, 7.246], [3.602, 4.779, 7.515], [3.718, 9.927, 8.739], [8.587, 2.063, 16.84], [2.317, 4.683, 5.323], [6.234, 1.988, 10.43], [3.895, 1.449, 12.351], [7.567, 8.204, 8.571], [1.594, 2.268, 6.097], [10.159, 4.002, 5.486], [4.715, 6.122, 5.594], [6.066, 3.047, 6.4], [3.424, 5.734, 11.559], [5.91, 9.832, 10.036], [0.318, 7.854, 8.005], [0.245, 6.421, 8.779], [1.41, 9.956, 10.991], [8.157, 9.908, 6.47], [2.624, 0.799, 13.11], [4.162, 3.597, 8.457], [8.513, 1.243, 15.41], [4.412, 7.091, 11.494], [7.372, 3.883, 5.876], [3.384, 2.216, 8.058], [7.768, 0.681, 8.612], [3.17, 9.232, 7.363], [5.41, 7.195, 6.604], [4.304, 4.005, 9.974], [7.838, 5.855, 9.661], [1.546, 10.052, 12.68], [5.585, 6.609, 8.119], [2.811, 0.039, 6.47], [3.858, 0.687, 10.925], [9.612, 7.793, 6.884], [8.996, 4.578, 7.76], [4.389, 8.449, 6.672], [5.712, 3.369, 7.972], [4.683, 7.456, 13.043], [4.259, 0.032, 24.248], [1.892, 6.757, 18.927], [5.732, 0.034, 22.863], [3.104, 10.499, 20.447], [2.967, 8.79, 24.62], [8.252, 7.032, 22.669], [4.38, 8.822, 20.814], [4.632, 7.111, 18.957], [0.654, 1.896, 19.209], [8.255, 3.533, 22.67], [9.568, 8.736, 20.256], [4.26, 3.533, 24.251], [6.844, 5.286, 23.154], [1.915, 8.799, 21.029], [0.682, 5.249, 19.444], [5.727, 7.034, 22.861], [0.16, 1.782, 24.671], [0.16, 8.784, 24.673], [5.953, 1.609, 19.216], [7.052, 5.316, 21.06], [8.55, 3.599, 20.536], [7.108, 1.923, 20.886], [1.837, 5.29, 21.087], [3.006, 0.034, 22.662], [5.407, 8.782, 24.676], [7.095, 8.686, 21.095], [9.511, 3.533, 24.251], [6.094, 5.399, 17.187], [1.593, 5.287, 23.149], [1.93, 0.371, 18.842], [8.847, 3.672, 16.503], [9.668, 5.364, 20.911], [1.597, 1.785, 23.148], [0.476, 7.036, 22.858], [9.602, 6.277, 18.492], [6.847, 1.783, 23.156], [4.352, 1.653, 20.701], [10.002, 3.612, 19.13], [5.818, 8.755, 19.466], [8.543, 7.022, 20.475], [5.731, 3.534, 22.864], [7.503, 4.204, 18.944], [1.596, 8.786, 23.146], [0.48, 0.035, 22.857], [0.158, 5.284, 24.673], [5.405, 5.284, 24.677], [8.457, 6.53, 15.699], [3.363, 3.442, 20.53], [9.509, 7.034, 24.25], [8.258, 0.027, 22.67], [4.924, 3.446, 19.056], [9.639, 1.558, 20.536], [4.284, 5.293, 20.73], [8.547, 10.367, 20.609], [3.004, 3.536, 22.667], [9.514, 0.031, 24.25], [8.218, 5.286, 24.624], [8.22, 1.786, 24.625], [8.21, 5.379, 17.316], [2.964, 5.289, 24.62], [7.232, 10.312, 19.156], [7.129, 1.892, 17.571], [6.845, 8.784, 23.154], [3.0, 7.043, 22.664], [0.479, 3.536, 22.858], [2.968, 1.786, 24.619], [4.256, 7.035, 24.249], [5.408, 1.783, 24.676], [3.104, 7.1, 20.476], [1.997, 3.554, 19.005], [8.218, 8.783, 24.627], [5.782, 5.34, 19.358], [9.87, 1.412, 17.658], [3.096, 7.04, 15.128], [9.642, 1.888, 13.852], [0.337, 8.798, 17.377], [7.357, 9.344, 14.262], [3.544, 1.117, 16.283], [4.612, 6.329, 16.246], [0.719, 5.797, 14.027], [7.7, 5.722, 13.897], [1.83, 1.809, 21.028], [7.655, 4.792, 11.406], [7.156, 7.086, 19.012], [4.734, 10.452, 18.847], [7.449, 3.008, 12.677]]}, "structure_after_r2SCAN": {"cell_angstrom": [10.5, 10.5, 30.0], "elements": "O Si Si Si O O O Si O O O Si Si O Si O Si Si Si O Si O O Si O O O Si Si O O O O O Si O O Si O O Si O O O O Si O O Si O O O O Si O Si O O O Si Si O O Si O O O O O O O O Hf O O Hf O O O O Hf O O Hf Hf O Hf O O O Hf O Hf O O O O O Hf O Hf O O O Hf O O Hf O O Hf Hf O O Hf O O O O Hf Hf O O O O Hf O Hf O O Hf O O O Hf O O O Hf O Hf O O Hf O O Hg Cs Cs Cs Hg Cs Hg O Hg O O O", "tags": "11100011111001000110111001011001110001011000001100101011000001110010000121212211121221122211111221212111221211112122221122111122221211222222112111111111111111", "positions_angstrom": [[5.392, 1.262, 12.95], [3.271, 4.121, 11.195], [6.706, 6.948, 9.257], [1.159, 3.825, 6.112], [6.919, 7.622, 6.128], [6.469, 1.469, 6.349], [10.065, 4.04, 9.986], [0.352, 2.903, 10.878], [0.151, 10.118, 13.285], [7.686, 0.555, 11.54], [3.795, 8.368, 10.764], [8.874, 3.632, 6.437], [10.361, 4.846, 8.613], [4.454, 9.408, 14.758], [3.841, 4.795, 5.916], [1.033, 4.197, 7.699], [7.846, 0.888, 7.026], [6.97, 0.566, 10.005], [4.304, 9.788, 10.198], [4.77, 3.497, 5.517], [6.628, 1.75, 12.024], [10.446, 1.396, 10.335], [2.388, 8.677, 13.115], [8.081, 8.376, 7.011], [1.217, 0.791, 8.349], [-0.028, 3.105, 12.414], [1.856, 8.238, 7.529], [3.669, 8.244, 14.076], [0.611, 0.001, 9.653], [8.982, 2.022, 6.731], [10.392, 9.069, 8.981], [1.88, 3.496, 10.661], [5.838, 6.891, 10.665], [3.733, 3.075, 12.356], [2.26, 1.358, 7.246], [3.602, 4.779, 7.515], [3.718, 9.927, 8.739], [8.507, 1.868, 16.54], [2.317, 4.683, 5.323], [6.212, 1.985, 10.424], [3.848, 1.429, 12.362], [7.567, 8.204, 8.571], [1.594, 2.268, 6.097], [10.159, 4.002, 5.486], [4.715, 6.122, 5.594], [6.066, 3.047, 6.4], [3.436, 5.716, 11.53], [5.932, 9.826, 10.038], [0.318, 7.854, 8.005], [0.245, 6.421, 8.779], [1.462, 9.944, 10.926], [8.157, 9.908, 6.47], [2.548, 0.808, 13.068], [4.162, 3.597, 8.457], [8.301, 1.112, 15.071], [4.43, 7.06, 11.49], [7.372, 3.883, 5.876], [3.384, 2.216, 8.058], [7.768, 0.681, 8.612], [3.17, 9.232, 7.363], [5.41, 7.195, 6.604], [4.309, 3.973, 9.981], [7.885, 5.892, 9.596], [1.564, 9.99, 12.614], [5.585, 6.609, 8.119], [2.811, 0.039, 6.47], [3.894, 0.655, 10.945], [9.612, 7.793, 6.884], [8.996, 4.578, 7.76], [4.389, 8.449, 6.672], [5.712, 3.369, 7.972], [4.72, 7.422, 13.022], [4.294, -0.144, 23.92], [2.099, 6.539, 18.552], [5.767, -0.143, 22.535], [3.131, 10.309, 20.13], [3.002, 8.614, 24.292], [8.287, 6.855, 22.34], [4.443, 8.647, 20.478], [4.814, 6.907, 18.656], [0.698, 1.718, 18.864], [8.29, 3.356, 22.342], [9.606, 8.562, 19.883], [4.295, 3.357, 23.922], [6.879, 5.109, 22.826], [1.974, 8.611, 20.665], [0.815, 5.064, 19.001], [5.762, 6.858, 22.532], [0.196, 1.606, 24.343], [0.195, 8.608, 24.345], [5.982, 1.411, 18.973], [7.121, 5.134, 20.714], [8.63, 3.438, 20.222], [7.182, 1.75, 20.565], [1.879, 5.097, 20.722], [3.041, -0.142, 22.334], [5.442, 8.605, 24.348], [7.124, 8.487, 20.737], [9.546, 3.356, 23.923], [6.06, 5.145, 16.848], [1.628, 5.111, 22.821], [1.99, 0.22, 18.484], [8.78, 3.477, 16.146], [9.726, 5.297, 20.369], [1.632, 1.608, 22.819], [0.511, 6.86, 22.53], [10.016, 5.945, 17.597], [6.882, 1.607, 22.828], [4.396, 1.469, 20.408], [10.076, 3.423, 18.818], [5.853, 8.599, 19.124], [8.559, 6.908, 20.272], [5.766, 3.358, 22.535], [7.59, 3.994, 18.6], [1.631, 8.609, 22.818], [0.516, -0.142, 22.529], [0.193, 5.108, 24.345], [5.44, 5.108, 24.348], [8.261, 6.059, 15.183], [3.386, 3.259, 20.223], [9.544, 6.857, 23.922], [8.293, -0.149, 22.342], [4.971, 3.245, 18.757], [9.693, 1.352, 20.173], [4.348, 5.097, 20.42], [8.594, 10.198, 20.29], [3.039, 3.359, 22.338], [9.549, -0.146, 23.921], [8.253, 5.109, 24.296], [8.256, 1.609, 24.297], [8.245, 5.266, 17.125], [2.999, 5.113, 24.292], [7.282, 10.142, 18.827], [7.048, 1.724, 17.238], [6.88, 8.607, 22.825], [3.035, 6.866, 22.336], [0.514, 3.359, 22.53], [3.003, 1.61, 24.291], [4.292, 6.859, 23.92], [5.443, 1.607, 24.348], [3.191, 6.91, 20.175], [2.074, 3.359, 18.609], [8.253, 8.606, 24.298], [5.831, 5.102, 19.056], [9.832, 1.25, 17.276], [3.07, 7.082, 15.072], [9.69, 1.633, 13.683], [0.592, 8.666, 17.071], [7.353, 8.952, 14.413], [3.804, 1.293, 16.161], [4.585, 6.189, 16.058], [0.738, 5.258, 14.775], [7.686, 4.473, 14.154], [1.858, 1.658, 20.666], [7.521, 4.458, 10.886], [7.436, 6.781, 18.562], [4.769, 10.259, 18.543], [7.213, 3.186, 12.499]]}, "run_times": ["melt and quench of 2 cells with the learned potential PET-MAD, 64 runs (158 atoms): 2,548 to 8,130 s each on 4 vCPUs (AMD EPYC, Intel Xeon).", "r²SCAN relaxation, 119 runs (158 atoms): 164 to 1,508 s each on 16 vCPUs (AMD EPYC, Intel Xeon).", "HSE06 single point, 3 runs (158 atoms): 474 to 675 s each on 16 vCPUs (AMD EPYC)."]}